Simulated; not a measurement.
{"step": "AlH(CH3)2* → Al(CH3)2* + H*", "covered_by": "Ti*, 26 in the cell, or 19.0 a nm²", "face": "γ-TiAl(110)", "about": "Part of a network of reactions for the thermal atomic layer deposition of TiAl on itself. The slab was cut from the crystal at rev-vdW-DF2's lattice (a = 2.808, c = 4.064 Å), and is 8.4 Å thick, with its lowest 57% of atoms held and Al outermost. Its indices are those of the usual four-atom cell, whose a is √2 times that one. In rev-vdW-DF2 it had the lowest surface energy, by only 1 to 3%, of 8 endings of 5 low-index faces that aren't polar, each in its smallest cell, at chemical potentials midway between those of the film's equilibria with its two neighbouring solids. In rev-vdW-DF2's tests of this slab with Cl, CO and an adatom, a finer k-mesh than the energies' moved an energy of adsorption by up to 0.02 eV (1.3%), a wider cell (where the site was the same) by 0.02 eV (1.4%), and more held layers by 0.09 eV (6.0%), where the percentages are of those energies' mean size. The film is taken to be this form of the crystal, though it may grow in another, or be amorphous. The clean slab has no moment in rev-vdW-DF2, but r²SCAN+rVV10 has a magnetic state that is 5 meV an atom lower, which isn't used.", "method": "Plane-wave PAW DFT in our DFT code. rev-vdW-DF2 made the structures and vibrations, from starts that learned potentials proposed, and r²SCAN+rVV10, optB88-vdW and RPBE are single points on those structures. optB88-vdW is close kin to rev-vdW-DF2, so their agreement shows little. RPBE has no dispersion, so it binds large fragments too weakly, to the slab and to each other. A star marks what is adsorbed. Energies are electronic, with no zero-point energy unless they say so. PET-MAD ran with D3 dispersion. The slab is Al48Ti36, with its lowest 48 atoms held, in a cell of 1.37 nm² by 27.5 Å, with a dipole correction. Its k-mesh is 2×2 shifted for structures and 3×3 for energies, which are extrapolated from a Gaussian smearing of 0.2 eV. Each energy had a search for lower electronic states. rev-vdW-DF2's also tested for a magnet, and the other methods have spin only where it found one. In a bond or a structure the slab's atoms are marked (s) and the layer's (l), and z is from the slab's highest atom under the layer alone. Atoms count as bonded within 1.22 times the sum of their covalent radii plus 0.1 Å, and hollows of different stacking aren't told apart. Wavenumbers are with the slab held still, so by the reduced mass the stretch of a bond to one of its atoms is too low, by up to about half where that atom is much the lighter. The layer is held still too, so the stretch of a heavy atom's bond to one of its light atoms can be several times too low. The layer serves as the surface. Its atoms stay near their places in the lowest arrangement found in which all touch the slab, and none of the slab's moves by over about 1.8 Å. Each energy is taken against that layer alone. Whatever the equation names is added to the whole layer. Whether such a layer would form, or last at a process's temperature, isn't tested here. Each reactant and product is at its lowest found, in a cell of its own with the whole layer.", "the_layer_alone_in_rev-vdW-DF2": {"copies_by_their_bonds": {"Ti to 4 Al and 1 Ti": 12, "Ti to 1 Al": 10, "Ti to 2 Al": 4}, "contacts_of_bonding_length_between_copies": {"Ti–Ti": 82}}, "search": "The learned potential PET-MAD began 18 scans and 40 guesses with the bonds half made, and refined the lowest. DFT tried 3 of its lowest paths, and a lower one may exist. Moves between sites are taken to be faster than the step.", "known_errors": ["Against 15 barriers of small molecules on Ru, Rh, Ir and NiAl, derived from measurements (three are those of functionals that match molecular beams, one of them RPBE), the mean absolute error was 0.41 eV (46% of the mean size) in rev-vdW-DF2, 0.50 (55%) in r²SCAN+rVV10, 0.35 (39%) in optB88-vdW and 0.16 (18%) in RPBE. On average rev-vdW-DF2 put the 7 from the gas 0.56 eV (77%) too low, the 5 splittings on the surface 0.29 eV (31%) too low and the 3 recombinations 0.28 eV (22%) too high. In rev-vdW-DF2, 29 differences between them of over 0.2 eV (0.87 on average) were 58% off, and 86% had the right sign. So rev-vdW-DF2 missed our pass mark (0.2 eV and 25%, with differences under 50% off and 85% right in sign). RPBE met it. Trends between faces are barely tested. No measured case had a halogen, a precursor or a large ligand, or was on Mo or a silicide.", "In all 26 whole reactions that were checked against tabulated enthalpies (of metal halides, carbonyls and RuO₄), all four methods put the way from the gaseous precursor to the film too far uphill, by a mean 1.6 to 1.9 eV a molecule (47% to 57% of the mean size). Their spread doesn't show this error, and how it's shared among the steps is unknown.", "That check is of clean faces. Among spectators only two values were checked, water's binding among O on Ru and CO's barrier to burning among O on Rh (with 0.44 of a layer, against the measured 0.5), and the mean absolute error was 0.18 eV (20% of the mean size) in rev-vdW-DF2, 0.33 (37%) in r²SCAN+rVV10, 0.18 (21%) in optB88-vdW and 0.27 (30%) in RPBE. These are too few for a pass.", "A lower arrangement may exist. A fragment that is no step's reactant has seldom had such a start.", "Of 161 random states and tops on covered faces, a search twice as long from another seed found one lower by over 0.1 eV for 29 (18%), by 1.12 eV at most, and only a higher one for 25. It found one for 1 of the 2 that had none.", "In 14 random cases with no spin in the narrower cells, VASP's r²SCAN+rVV10 gave the saddles' heights over their two ends within 0.008 eV of this program's on average (1.0% of their mean size), and 0.04 eV at worst."], "outcome": "On the lowest proposed path DFT found no saddle, and its start relaxed straight to the products. The top is no stationary point: DFT relaxed it with its reacting coordinates held where PET-MAD's path was highest, and with springs on any other bond within the adsorbate that was about to part.", "top_above_the_free_molecule_eV": {"covered": {"r²SCAN+rVV10": -5.32, "optB88-vdW": -4.59, "RPBE": -3.79, "signs": "agree"}, "clean": {"rev-vdW-DF2": -1.55, "r²SCAN+rVV10": -1.79, "optB88-vdW": -1.45, "RPBE": -0.81}}, "top_above_the_products_eV": {"covered": {"r²SCAN+rVV10": 2.2, "optB88-vdW": 1.97, "RPBE": 2.08}}, "rates": {"about": "By transition-state theory, at kT/h over the highest in free energy of the top and the two sides, with no tunnelling, diffusion or count of equivalent paths. Where two fragments meet, a constant is per site, and is to be multiplied by both coverages. The adsorbate's atoms vibrate harmonically on a rigid slab, with imaginary modes and those under 50 cm⁻¹ raised to that, which understates the entropy of what is loosely bound. They leave out the layer's own vibrations and the entropy of its arrangements. The reactants apart have no energy here, so no rise to them is counted.", "°C": [200, 300, 400], "backward": {"rev-vdW-DF2_zero_point_change_to_the_top_eV": -0.04, "rev-vdW-DF2_prefactor_over_the_top_at_300_°C_per_s": "4.6e+12", "log10_rate_constant_per_s": {"rev-vdW-DF2": [-7.7, -4.1, -1.6], "r²SCAN+rVV10": [-10.3, -6.3, -3.4], "optB88-vdW": [-7.9, -4.3, -1.7], "RPBE": [-9.1, -5.3, -2.6], "range": [2.6, 2.2, 1.8], "range_without_RPBE": [2.6, 2.2, 1.8]}}}, "in_rev-vdW-DF2": {"apart": {"Al(CH3)2*": "Al to 6 Ti; C to 2 Ti; H to 1 Ti; C to 1 Ti", "H*": "H to 3 Ti"}, "along_the_path": {"top": {"eV_against_the_top_on_the_structures_mesh": 0.0, "parting_Al1–H10_Å": 2.17, "bonded": "Al to 7 Ti; C to 1 Ti; C to 2 Ti; H to 2 Ti"}, "after": {"eV_against_the_top_on_the_structures_mesh": -0.23, "parting_Al1–H10_Å": 3.07, "bonded": "Al to 7 Ti; C to 1 Ti; C to 2 Ti; H to 3 Ti"}}, "at_the_top": {"bonds_to_the_slab_Å": {"Al1–Ti(l)": [2.66, 2.71, 2.77, 2.84, 2.95, 2.99, 3.0], "C2–Ti(l)": [2.29], "C6–Ti(l)": [2.35, 2.38], "H10–Ti(l)": [1.98]}, "own_bonds_Å": {"Al1–C2": 2.14, "Al1–C6": 2.41}, "bader_charge_e": "not given, as its basins were doubtful", "work_function_eV": {"the_layer_alone": 3.67, "with_it": 3.46}, "wavenumbers_cm-1": "322i 101 145 155 181 214 233 247 264 301 350 431 509 562 590 645 989 1108 1124 1251 1296 1370 1395 1409 2694 2749 2756 2840 2961 2994"}}, "notes": ["AlH(CH3)2* has no energy on this layer, as no state was found in which both stay whole."], "doubts": ["Some of these results are doubtful; see the notes after them."], "notes_on_the_results": {"doubts": ["Al(CH3)2* moves distant atoms of the slab or the layer by up to 0.75 Å, so its energy may include a change of the face itself.", "In rev-vdW-DF2 1 of 5 starts of Al(CH3)2* didn't stay as they were. The lowest of those became Al(CH3)* + CH3*, 0.21 eV below the given state, which may be short-lived.", "H* moves distant atoms of the slab or the layer by up to 1.02 Å, so its energy may include a change of the face itself.", "The top moves distant atoms of the slab or the layer by up to 0.75 Å, so its energy may include a change of the face itself.", "Another path has a saddle in rev-vdW-DF2, at +0.34 eV from this top."]}, "run_times": ["a search for a fragment's layers with the learned potential PET-MAD (112 atoms): 2,841 s on 16 vCPUs (AMD EPYC).", "anneals by molecular dynamics, and relaxations with a learned potential, and not DFT (110 atoms): 113 s on one shared H100.", "relaxations with a learned potential, and not DFT (110 atoms): 1 s on one shared H100.", "rev-vdW-DF2 relaxation of a slab in our DFT code, 2 runs (110 atoms): 142 to 293 s each on 16 vCPUs (AMD EPYC).", "rev-vdW-DF2 single point on a slab in our DFT code, with a search for lower electronic states, 3 runs (110 atoms): 116 to 600 s each on 16 vCPUs (AMD EPYC, Intel Xeon).", "a search for a fragment's poses with the learned potential PET-MAD (120 atoms): 1,617 s on 16 vCPUs (AMD EPYC).", "a search for a step's saddles with the learned potential PET-MAD (120 atoms): 1,387 s on 16 vCPUs (AMD EPYC).", "rev-vdW-DF2 search for a saddle and its ends in our DFT code, with the learned potential PET-MAD choosing the steps (120 atoms): 7,784 s on 16 vCPUs (AMD EPYC).", "r²SCAN+rVV10 single point on a slab in our DFT code, with a search for lower electronic states, 2 runs (110 to 120 atoms): 227 to 547 s each on 16 vCPUs (AMD EPYC, Intel Xeon).", "optB88-vdW single point on a slab in our DFT code, with a search for lower electronic states, 2 runs (110 to 120 atoms): 69 to 87 s each on 16 vCPUs (AMD EPYC).", "RPBE single point on a slab in our DFT code, with a search for lower electronic states, 2 runs (110 to 120 atoms): 75 to 238 s each on 16 vCPUs (AMD EPYC, Intel Xeon).", "rev-vdW-DF2 single point on a slab in our DFT code, with a search for lower electronic states (120 atoms): 629 s on 32 vCPUs (Intel Xeon).", "rev-vdW-DF2 force constants of an adsorbate by finite differences in our DFT code, 2 runs (120 atoms): 1,141 to 1,740 s each on 16 vCPUs (AMD EPYC, Intel Xeon)."]}